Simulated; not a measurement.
{"material": "ZrO2 with Ca on 3.12% of the cation sites and compensating vacancies on 1.56% of the O sites, as a (111) film at -2% biaxial strain", "wanted": "its permittivity, stiffness and piezoelectric constants", "series": ["Fluorite oxides with 1 Ca on cation sites and 1 anion vacancy, in a cell of 32 formula units, as a (111) film at -2% strain: the host changes", "ZrO2 with 1 X on cation sites and 1 anion vacancy, in a cell of 32 formula units, as a (111) film at -2% strain: the element X changes", "ZrO2 with 1 Ca on cation sites and 1 anion vacancy, in a cell of 32 formula units, as a (111) film: the strain changes", "ZrO2 with n Ca on cation sites and n anion vacancies, in a cell of 32 formula units, as a (111) film at -2% strain: the number n changes"], "method": "Plane-wave PAW DFT in our DFT code, at 0 K, in a neutral periodic cell of 32 formula units, Zr31CaO63, with a smooth cutoff centred at 570 eV (510 in HSE06). Structures were searched with the learned potential PET-MAD, and relaxed on the forces of r²SCAN+rVV10. The cations are in one fixed quasi-random arrangement. Vacancies and guest anions are on the lowest sites that a search of each stress-free phase found. The search for the tetragonal phase leans against forms in which Hf and Zr lose their eighth bond, so such a form can lie lower. The film is a bulk cell with no surfaces, whose plane is held at this strain from the same composition's stress-free polar phase (positive is tensile). It can stretch and shear out of that plane. The other phases are clamped to that plane, each in the lowest of the orientations that fit it best. One that wasn't found may last in an orientation that fits less well. Values in r²SCAN, PBEsol and LDA are each relaxed again in that functional, on its own lattice. Gaps are between the last filled and the first empty level on four k-points that include Γ, after a search for lower electronic states, and HSE06's are on the r²SCAN+rVV10 structures. Optical permittivities and Born charges are by perturbation theory, on k-points that our DFT code refines. The ions' harmonic response, the stiffness and the Berry phases are by finite differences on the k-point (¼, ¼, ¼).", "definitions": "Permittivities are relative and at fixed strain, stiffnesses are at fixed field, and piezoelectric constants are the proper ones. All are those of one domain, with no part from moving walls, hopping defects or a change of phase. Axes 1, 2 and 3 are x, y and z, which lie along or near each cell's a, b and c. In the polar phase a is the long axis, and c points along the polarisation as counted from the fluorite structure. The tetragonal phase has a cell like the fluorite's, and its fourfold axis is that of its largest shift, which is usually a. d33f is along the normal of the film, with the plane across it clamped. A mean is a third of the trace. Stiffnesses are the slopes of the stress in the strained state, and C13 is that of σ3. The effective polar frequency is that at which one vibration with all the Born charges' strength would give the ions' part of the permittivity. The shifts are means along axis 3, for a field or a strain along it, and linearity is tested only there. Coordinations are Hoppe's effective ones.", "known_errors": ["Mean errors of r²SCAN+rVV10 against measurements at room temperature, with marks that were set beforehand: monoclinic and polar fluorites' static permittivity, 17% on 4 values (mark 25%); bulk yttria-stabilised zirconia's static permittivity, 21% on 4 values (mark 20%) and 44% on 1 change with doping, which misses; doped tetragonal and cubic films' static permittivity, 41% on 6 values (mark 25%), which misses; yttria-stabilised zirconia's optical permittivity, 9% on 1 value (mark 10%).", "For HfO2 and its alloys alone, the sizes were off by these amounts: static permittivity −31 to +145% (8 values).", "For ZrO2 and its alloys alone, the sizes were off by these amounts: static permittivity −11 to +27% (6 values); optical permittivity +9% (1 value).", "Laboratories differ by up to about half on these permittivities. Stiffnesses, piezoelectric constants, strained films and uncompensated vacancies weren't checked against measurements.", "Against denser k-meshes, in one or two doped cells, the semilocal permittivities, stiffnesses and e33 moved by 0.2% at most, and the shears' e by under 2%, but the one k-point splits tetragonal HfO2's two equal principal values by up to 6%.", "In 16 polar cells VASP, along our DFT code's patterns of shifts, differed on average by 2.9% in the ions' part of ε33, 3.7% in e33 and 0.6% in C33.", "In 3 doped hafnias, the standard deviation between two or three quasi-random arrangements was 0 to 2% in the monoclinic phase's mean static permittivity, 1 to 5% in the polar one's, 18 to 39% in the tetragonal one's and 7 to 43% in e33.", "In 5 doped zirconias, the standard deviation between two or three quasi-random arrangements was 0 to 1% in the monoclinic phase's mean static permittivity, 1 to 10% in the polar one's, 2 to 7% in the tetragonal one's and 3 to 32% in e33."], "doubts": ["Some of these results are doubtful; see the notes after them."], "phases": {"polar orthorhombic (Pca2₁)": {"mean_static_permittivity": {"r²SCAN+rVV10": 24.3, "r²SCAN": 25.1, "PBEsol": 25.7, "LDA": 24.4}, "static_permittivity_normal_to_the_film": {"r²SCAN+rVV10": 26.0, "r²SCAN": 26.9, "PBEsol": 27.4, "LDA": 25.6}, "static_permittivity_11_22_33": {"r²SCAN+rVV10": [20.3, 24.6, 28.1], "r²SCAN": [20.8, 25.5, 28.8], "PBEsol": [21.5, 26.5, 29.0], "LDA": [20.2, 24.8, 28.1]}, "mean_optical_permittivity": {"r²SCAN+rVV10": 4.99, "r²SCAN": 4.97, "PBEsol": 5.44, "LDA": 5.43}, "e33_C_per_m2": {"r²SCAN+rVV10": -2.13, "r²SCAN": -1.81, "PBEsol": -1.98, "LDA": -2.41}, "e31_C_per_m2": {"r²SCAN+rVV10": -1.0, "r²SCAN": -1.15, "PBEsol": -0.88, "LDA": -0.57}, "e32_C_per_m2": {"r²SCAN+rVV10": -2.11, "r²SCAN": -2.03, "PBEsol": -1.97, "LDA": -2.03}, "e15_C_per_m2": {"r²SCAN+rVV10": -0.12, "r²SCAN": -0.15, "PBEsol": -0.11, "LDA": -0.03}, "e24_C_per_m2": {"r²SCAN+rVV10": 0.7, "r²SCAN": 0.72, "PBEsol": 0.76, "LDA": 0.77}, "d33f_pm_per_V": {"r²SCAN+rVV10": -4.39, "r²SCAN": -4.68, "PBEsol": -4.31, "LDA": -4.04}, "C11_C22_C33_GPa": {"r²SCAN+rVV10": [404, 383, 366], "r²SCAN": [389, 386, 378], "PBEsol": [389, 373, 359], "LDA": [418, 389, 363]}, "C23_C13_C12_GPa": {"r²SCAN+rVV10": [128, 132, 170], "r²SCAN": [131, 127, 161], "PBEsol": [129, 133, 167], "LDA": [134, 150, 187]}, "C44_C55_C66_GPa": {"r²SCAN+rVV10": [86, 87, 121], "r²SCAN": [84, 81, 116], "PBEsol": [79, 81, 114], "LDA": [84, 88, 122]}, "gap_eV": {"r²SCAN+rVV10": 3.93, "r²SCAN": 4.0, "PBEsol": 3.53, "LDA": 3.51, "HSE06": 5.08}, "lattice_constants_A": {"r²SCAN+rVV10": [5.228, 5.033, 5.072], "r²SCAN": [5.242, 5.044, 5.087], "PBEsol": [5.214, 5.024, 5.061], "LDA": [5.171, 4.99, 5.021]}, "what_explains_them_in_r²SCAN+rVV10": {"angles_deg": [88.4, 88.5, 88.6], "volume_per_cation_site_A3": 33.33, "density_g_per_cm3": 6.035, "by_element": {"Ca": {"coordination": 6.0, "bond_A": 2.286, "bader_charge_e": 1.58, "mean_born_charge_e": 2.58, "shift_against_O_pm_per_MV_per_cm": 1.06, "shift_against_O_pm_per_percent_of_strain": -2.09}, "Zr": {"coordination": 6.7, "bond_A": 2.13, "bader_charge_e": 2.68, "mean_born_charge_e": 5.35, "shift_against_O_pm_per_MV_per_cm": 0.98, "shift_against_O_pm_per_percent_of_strain": -1.45}, "O": {"coordination": 3.4, "bond_A": 2.131, "bader_charge_e": -1.34, "mean_born_charge_e": -2.67}}, "mean_stress_in_the_plane_GPa": -7.7, "anions'_mean_polar_shift_A": 0.287, "vacancies'_and_guest_anions'_sites": [{"what": "anion vacancy", "bonded_sites": ["Ca", "Zr", "Zr"], "nearest_dopant_A": 2.1}], "effective_polar_frequency_per_cm": 311, "ions'_part_of_the_permittivity_33": {"linear": 23.2, "between fields of ±1 MV/cm": 23.2}, "with_the_ions_clamped": {"e33_C_per_m2": 0.61, "C33_GPa": 434}, "ions'_part_of_e33_C_per_m2": {"linear": -2.74, "between strains of ±0.5%": -2.75}}}, "tetragonal (P4₂/nmc)": {"orientation": "It has its fourfold axis at about 55° to the film's normal.", "mean_static_permittivity": {"r²SCAN+rVV10": 43.6, "r²SCAN": 21.7, "PBEsol": 46.7, "LDA": 37.9}, "static_permittivity_normal_to_the_film": {"r²SCAN+rVV10": 58.3, "r²SCAN": 17.7, "PBEsol": 62.6, "LDA": 47.2}, "static_permittivity's_principal_values": {"r²SCAN+rVV10": [19.6, 38.1, 73.1], "r²SCAN": [16.2, 18.6, 30.4], "PBEsol": [21.1, 40.9, 78.2], "LDA": [21.5, 35.1, 57.1]}, "mean_optical_permittivity": {"r²SCAN+rVV10": 5.03, "r²SCAN": 4.78, "PBEsol": 5.49, "LDA": 5.52}, "gap_eV": {"r²SCAN+rVV10": 4.48, "r²SCAN": 4.46, "PBEsol": 3.95, "LDA": 3.87, "HSE06": 5.62}, "lattice_constants_A": {"r²SCAN+rVV10": [5.192, 5.078, 5.079], "r²SCAN": [5.276, 5.165, 5.169], "PBEsol": [5.173, 5.067, 5.067], "LDA": [5.101, 5.023, 5.022]}, "share_of_Hf_and_Zr_with_eight_bonds_of_those_that_vacancies_allow": {"r²SCAN+rVV10": 1.0, "r²SCAN": 0.07, "PBEsol": 1.0, "LDA": 1.0}, "what_explains_them_in_r²SCAN+rVV10": {"angles_deg": [87.8, 88.9, 88.5], "volume_per_cation_site_A3": 33.43, "density_g_per_cm3": 6.016, "by_element": {"Ca": {"coordination": 6.8, "bond_A": 2.315, "bader_charge_e": 1.58, "mean_born_charge_e": 2.55, "shift_against_O_pm_per_MV_per_cm": 1.98}, "Zr": {"coordination": 6.7, "bond_A": 2.149, "bader_charge_e": 2.69, "mean_born_charge_e": 5.41, "shift_against_O_pm_per_MV_per_cm": 2.09}, "O": {"coordination": 3.4, "bond_A": 2.152, "bader_charge_e": -1.35, "mean_born_charge_e": -2.7}}, "mean_stress_in_the_plane_GPa": -2.6, "anions'_mean_tetragonal_shift_along_a_b_c_A": [0.25, 0.01, 0.01], "vacancies'_and_guest_anions'_sites": [{"what": "anion vacancy", "bonded_sites": ["Ca", "Zr", "Zr", "Zr"], "nearest_dopant_A": 2.0}], "effective_polar_frequency_per_cm": 220, "ions'_part_of_the_permittivity_33": {"linear": 51.0, "between fields of ±1 MV/cm": 51.5}}}, "monoclinic (P2₁/c)": {"not_found": "It relaxed to a structure nearer to the tetragonal phase. It ended 0.32 Å rms from the pure tetragonal phase, with 1 atom over 0.7 Å from its sites, and 40% of the way to the monoclinic phase."}}, "changes": {"from": "ZrO2 with Ca on 3.12% of the cation sites and compensating vacancies on 1.56% of the O sites, as a (111) film at 0% biaxial strain", "the polar phase's static permittivity normal to the film": {"r²SCAN+rVV10": 0.4, "r²SCAN": 0.5, "PBEsol": 0.5, "LDA": 0.4, "methods_agree_on_the_sign": "yes"}, "the polar phase's e33, in C/m²": {"r²SCAN+rVV10": -0.64, "r²SCAN": -0.52, "PBEsol": -0.6, "LDA": -0.79, "methods_agree_on_the_sign": "yes"}, "the polar phase's d33 with its plane clamped, in pm/V": {"r²SCAN+rVV10": -2.05, "r²SCAN": -2.11, "PBEsol": -2.13, "LDA": -2.28, "methods_agree_on_the_sign": "yes"}, "the tetragonal phase's static permittivity normal to the film, with its fourfold axis at about 55° to the film's normal": {"r²SCAN+rVV10": 12.7, "r²SCAN": -34.4, "PBEsol": 14.5, "LDA": 9.2, "methods_agree_on_the_sign": "no"}}, "r²SCAN+rVV10_structure_of_the_polar_phase": {"cell_A": [[10.454, 0.137, 0.141], [0.12, 10.064, 0.141], [0.12, 0.137, 10.142]], "fractional_positions": {"Ca": "0.9879 0.9928 0.9901", "Zr": "0.9831 0.9924 0.5014; 0.0138 0.7576 0.7530; 0.0137 0.7596 0.2503; 0.9871 0.4873 0.9978; 0.9832 0.4960 0.5028; 0.0139 0.2560 0.7469; 0.0119 0.2660 0.2691; 0.7649 0.9876 0.7476; 0.7672 0.9891 0.2464; 0.7364 0.7608 0.0025; 0.7338 0.7606 0.5000; 0.7649 0.4882 0.7513; 0.7646 0.4913 0.2474; 0.7327 0.2552 0.0008; 0.7300 0.2577 0.4996; 0.4826 0.9910 0.0012; 0.4825 0.9911 0.5010; 0.5165 0.7582 0.7523; 0.5162 0.7598 0.2530; 0.4902 0.4970 0.9983; 0.4851 0.4941 0.4979; 0.5174 0.2579 0.7497; 0.5156 0.2574 0.2512; 0.2610 0.9858 0.7547; 0.2620 0.9864 0.2529; 0.2321 0.7585 0.0013; 0.2317 0.7596 0.5011; 0.2641 0.4922 0.7457; 0.2647 0.4916 0.2459; 0.2521 0.2626 0.9897; 0.2368 0.2588 0.4977", "O": "0.8646 0.8488 0.8704; 0.8811 0.8505 0.6224; 0.8687 0.8571 0.3765; 0.8736 0.8403 0.1289; 0.9343 0.5816 0.8161; 0.8139 0.5892 0.5701; 0.9319 0.5873 0.3187; 0.8151 0.5815 0.0636; 0.8699 0.3476 0.8762; 0.8806 0.3536 0.6243; 0.8658 0.3571 0.3789; 0.8899 0.3479 0.1266; 0.9290 0.0856 0.7873; 0.8094 0.0838 0.5569; 0.9383 0.0874 0.3091; 0.8156 0.0939 0.0733; 0.6150 0.8944 0.8754; 0.6305 0.8937 0.6244; 0.6163 0.8942 0.3743; 0.6301 0.8971 0.1250; 0.6826 0.6577 0.8198; 0.5631 0.6614 0.5662; 0.6842 0.6593 0.3191; 0.5658 0.6612 0.0708; 0.6175 0.3931 0.8725; 0.6320 0.3947 0.6238; 0.6159 0.3938 0.3726; 0.6359 0.3927 0.1240; 0.6804 0.1571 0.8201; 0.5622 0.1586 0.5701; 0.6833 0.1603 0.3185; 0.5589 0.1600 0.0678; 0.3694 0.8546 0.8777; 0.3796 0.8537 0.6275; 0.3680 0.8537 0.3781; 0.3829 0.8541 0.1263; 0.4328 0.5894 0.8154; 0.3150 0.5887 0.5663; 0.4318 0.5874 0.3133; 0.3152 0.5847 0.0651; 0.3728 0.3597 0.8698; 0.3838 0.3531 0.6209; 0.3665 0.3560 0.3709; 0.3884 0.3562 0.1205; 0.4210 0.0963 0.8256; 0.3123 0.0897 0.5752; 0.4300 0.0889 0.3207; 0.3021 0.0878 0.0728; 0.1235 0.8806 0.8689; 0.1298 0.8960 0.6243; 0.1157 0.8930 0.3762; 0.1359 0.8875 0.1294; 0.1813 0.6527 0.8224; 0.0652 0.6591 0.5712; 0.1846 0.6589 0.3214; 0.0687 0.6472 0.0757; 0.1220 0.3895 0.8731; 0.1341 0.3916 0.6240; 0.1174 0.3992 0.3748; 0.1335 0.3629 0.1223; 0.1657 0.1462 0.8457; 0.0629 0.1653 0.5589; 0.1817 0.1599 0.3171"}}, "notes_on_the_results": {"doubts": ["In r²SCAN the tetragonal cell has distorted with the cell's own period, and only 7% of the Hf and Zr that could have eight bonds keep them. That can halve its permittivity. The other methods are in a less distorted form.", "The methods disagree widely on the tetragonal phase's mean static permittivity: from 21.7 to 46.7."]}, "run_times": ["one phase's search with PET-MAD, and its r²SCAN+rVV10 relaxations in our DFT code, 6 runs (95 atoms): 560 to 1,906 s each on 4 vCPUs (AMD EPYC).", "one phase's r²SCAN+rVV10 relaxations in our DFT code as a clamped film, with starts and steps from PET-MAD, 3 runs (95 atoms): 159 to 643 s each on 8 vCPUs (AMD EPYC).", "r²SCAN+rVV10 relaxations and responses to fields and strains, for 2 phases, in our DFT code (95 atoms): 1,549 s on 16 vCPUs (AMD EPYC).", "the phases relaxed again in r²SCAN, in our DFT code, with steps from PET-MAD (95 atoms): 271 s on 8 vCPUs (AMD EPYC).", "r²SCAN relaxations and responses to fields and strains, for 2 phases, in our DFT code (95 atoms): 1,116 s on 16 vCPUs (AMD EPYC).", "the phases relaxed again in PBEsol, in our DFT code, with steps from PET-MAD (95 atoms): 121 s on 8 vCPUs (AMD EPYC).", "PBEsol relaxations and responses to fields and strains, for 2 phases, in our DFT code (95 atoms): 985 s on 16 vCPUs (AMD EPYC).", "the phases relaxed again in LDA, in our DFT code, with steps from PET-MAD (95 atoms): 156 s on 8 vCPUs (AMD EPYC).", "LDA relaxations and responses to fields and strains, for 2 phases, in our DFT code (95 atoms): 840 s on 16 vCPUs (AMD EPYC).", "HSE06 single points in our DFT code, with a search for lower electronic states (95 atoms): 21 s on one H200."]}